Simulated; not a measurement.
{"formula": "Cs2RbRuCl6", "space_group": "Fm-3m", "property": "relaxed structure and formation energy", "method": {"name": "r²SCAN+rVV10", "program": "dft"}, "notes": ["A learned potential took the relaxation's first steps, and DFT finished it. No distortion of lower symmetry was looked for, except any that an order of spins or orbitals brings, so the crystal may be unstable against one.", "The hull is built from a list of measured and predicted phases of these elements, in the same method. Most of those were relaxed by a learned potential and then loosely by DFT, which in a few left the potential's cell as it was.", "In our tests the cohesive energies of 22 transition metals missed by 0.4 eV per atom on average, and a compound carries its elements' errors in proportion.", "The formation energy is relative to bcc Cs, bcc Rb, hcp Ru and Cl₂ molecules.", "Our list of phases has no other structure of this formula, so none was compared.", "Without a U, the gap in r²SCAN+rVV10 of a compound with moments on an open d shell can be several times too narrow.", "The calculation leaves out spin–orbit coupling, which is strong on Ru, and can change or remove the moments, and with them the order and any gap.", "r²SCAN+rVV10 can choose the wrong magnetic order, or give one to a crystal that really has none."], "caution": "Some of these results are doubtful; see the notes after them.", "structure": {"cell": {"a": 10.765}, "sites": [["Cs", "8c", 0.25, 0.25, 0.25], ["Rb", "4a", 0, 0, 0], ["Ru", "4b", 0.5, 0.5, 0.5], ["Cl", "24e", 0.2805, 0, 0]], "relaxed_in": "r²SCAN+rVV10", "before_relaxation": {"source": "a calculated one from the Alexandria database", "space_group": "Fm-3m", "cell": {"a": 11.014}, "sites": [["Cs", "8c", 0.25, 0.25, 0.25], ["Rb", "4a", 0, 0, 0], ["Ru", "4b", 0.5, 0.5, 0.5], ["Cl", "24e", 0.2835, 0, 0]]}}, "values": {"formation_energy_eV_per_atom": -1.762, "energy_above_hull_meV_per_atom": 27, "cohesive_energy_eV_per_atom": 3.46, "band_gap_eV": 0.56, "gap_is_direct": false, "least_direct_gap_eV": 0.69, "density_g_per_cm3": 3.54, "volume_Å3_per_atom": 31.19, "magnetic_order": "ferromagnetic", "kind_of_order_is_decided_in_this_method": false, "net_moment_μB_per_formula_unit": 1.0, "dimensions_of_bonding": 3, "is_polar": false, "nearest_neighbours_Å": {"Ru–Cl": 2.36, "Rb–Cl": 3.02, "Cs–Cl": 3.82}, "neighbours": {"Cs": "12 Cl at 3.82 Å [CsCl₁₂ cuboctahedron]", "Rb": "6 Cl at 3.02 Å [RbCl₆ octahedron]", "Ru": "6 Cl at 2.36 Å [RuCl₆ octahedron]", "Cl": "1 Ru at 2.36 Å, 1 Rb at 3.02 Å and 4 Cs at 3.82 Å"}, "lowest_mixture_of_other_formulas": [{"formula": "Cs3Ru2Cl9", "space_group": "P6_3/mmc", "share_of_atoms": 0.7, "formation_energy_eV_per_atom": -1.57, "structure_is_from": "the Materials Project"}, {"formula": "RbCl", "space_group": "Pm-3m", "share_of_atoms": 0.2, "formation_energy_eV_per_atom": -2.282, "structure_is_from": "the Materials Project"}, {"formula": "CsCl", "space_group": "Pm-3m", "share_of_atoms": 0.1, "formation_energy_eV_per_atom": -2.341, "structure_is_from": "the Materials Project"}], "energy_above_that_mixture_meV_per_atom": 27}, "notes_on_the_results": {"notes": ["The RbCl in the mixture lies 5 meV per atom below its usual form, which is in space group Fm-3m (COD 9009736).", "The magnetic order is undecided, since the lowest states are too close to rank with confidence.", "The gap depends on the order: in r²SCAN+rVV10 and on the same k-points, another state, with opposed spins and no net moment, has a gap that is 0.09 eV wider.", "A distortion to a lower symmetry strains the crystal by up to 0.2% and shifts atoms by up to 0.01 Å, which is averaged out in the structure that is given.", "The band gap is indirect, from X to Γ. Both edges of the gap belong to the minority spin. The least direct gap within one spin lies at X."], "on_the_method": {"known_error": "On compounds with a large volume per atom in our tests, it missed measured formation enthalpies by 0.06 eV per atom and volumes by 1.7% on average. Its competing phases and elements may have used any of our builds. Put on one zero, their energies agreed within 0.13 meV per atom in nine of ten, but about one magnetic run in fifty ended in another state."}}, "run_times": {"relaxation_and_ground_state": ["The learned potential PET-MAD, first guess at the structure, which DFT may not use (10 atoms): 7 s on 4 vCPUs (AMD EPYC).", "r²SCAN+rVV10 single point, 5 runs (10 atoms, spin-polarised): from 16 s (4×4×4 k-mesh, light settings) to 45 s (3×3×3 k-mesh) on 4 vCPUs (Intel Xeon), summing to 2.3 min.", "r²SCAN+rVV10 single point (10 atoms, 7×7×7 k-mesh, spin-polarised): 12 s on 16 vCPUs (Intel Xeon).", "r²SCAN+rVV10 relaxation (10 atoms, 5×5×5 k-mesh, spin-polarised, 5 steps): 68 s on 16 vCPUs (Intel Xeon).", "r²SCAN+rVV10 single point, 3 runs (10 atoms): from 7 s (4×4×4 k-mesh, light settings) to 16 s (5×5×5 k-mesh, spin-polarised) on 4 vCPUs (Intel Xeon), summing to 36 s.", "r²SCAN+rVV10 single point, 8 runs (spin-polarised): from 12 s (20 atoms, 32 k-points, light settings) to 2.0 min (40 atoms, 64 k-points) on 16 vCPUs (Intel Xeon), summing to 5.3 min.", "r²SCAN+rVV10 relaxation, 3 runs (spin-polarised): from 11 s (10 atoms, 75 k-points, 6 steps) to 47 s (40 atoms, 16 k-points, 4 steps) on 16 vCPUs (Intel Xeon), summing to 78 s.", "r²SCAN+rVV10 single point with band energies, 3 runs (10 atoms, 5×5×5 k-mesh, spin-polarised): from 14 s (bands at 69 k-points) to 23 s (bands at 136 k-points) on 16 vCPUs, summing to 53 s.", "Together these used 2.6 vCPU-hours."]}}